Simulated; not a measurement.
{"material": "Cu(111) on Ta-ended TaN(10−12) (tungsten carbide structure)", "family": "metal films on conducting carbides and nitrides", "design": {"metal": "Cu(111)", "substrate": "theta-TaN(10-12):Ta"}, "interface": "Cu(111) on Ta-ended TaN(10−12) (tungsten carbide structure)", "metal_structure": "fcc", "model": "A clean film on a clean face, at 0 K. It is strained to a common cell with at least six of its atoms to a layer, and never to a smaller one or a multiple of that, even where the two lattices match, so it usually meets the face at many different sites. The work of adhesion is the work to part them, or twice the metal's surface energy if that is less. The contact angle follows from it by the Young–Dupré equation.", "method": "r²SCAN+rVV10 with PAW at 450 eV, in the DFT code. The learned potential PET-MAD searched for the face's reconstruction and the film's placing, and DFT relaxed the lowest that it found, with the ceramic's lower half held and the film's outer layers rigid. There is no dipole correction. Each material's crystal and surface energy, and an insulator's band edges, were calculated once beforehand, and aren't among this design's timed runs.", "check_against_measurements": {"summary": "The work of adhesion was compared with published wetting, mostly read at second hand (Samsonov 1980, Xiao 1996, Nicholas 1998, Frage 2002, and others). Nearly all is of liquid drops, whose works were divided by 0.78, the median ratio of the liquids' measured tensions to the calculated surface energies. Only six pairs on these crystals were scored, too few for a verdict. Changes between Ag, Cu, Co and Ni on TiN were 0.89 J/m² off, against 1.68 for predicting none. The one change of substrate was 2.7 J/m² off, against a single doubtful angle for Co on ZrN, so the least change is supported only for a change of metal. On TiN and TiC, Ag, Cu, Co and Sn came out 0.5 to 1.2 J/m² too high. Pairs that reacted in the laboratory or were disputed were left out, though some are allowed here, such as Co on TiC. The angle was not scored, and the height is unchecked. Those six are all on the rock salt structure. Two that were found later, Cu on Mo₂C and Ag on Ti₂SnC, were missed by 0.1 and 0.2 J/m². The second was calculated to wet fully, so its value is just twice silver's surface energy. The other structures are unchecked, as are films of Sb, Bi and compounds.", "properties": {"work of adhesion": {"bar": "missed, with an error in a change of 1.30 J/m² where at most 0.45 was allowed, on 4 independent changes where 8 were needed", "least_change_taken_as_resolved": "1.5 J/m²"}}}, "warnings": ["This face's ending names its highest atoms, or an ionic crystal's highest cation, which needn't make up its whole outer plane."], "caution": "Some of these results are doubtful; see the notes after them.", "work_of_adhesion_J_per_m2": 3.7, "work_to_part_J_per_m2": 3.7, "work_to_part_before_sides_relax_J_per_m2": 4.52, "work_to_part_by_PET_MAD_J_per_m2": 3.4, "given_back_as_sides_relax_J_per_m2": {"film": 0.56, "ceramic": 0.25}, "contact_angle_degrees": 4, "metal_surface_energy_J_per_m2": 1.85, "ceramic_surface_energy_mean_of_both_faces_J_per_m2": 3.75, "first_layer_above_highest_ceramic_atom_angstrom": 1.89, "first_layer_to_nearest_ceramic_atom": {"Cu–N": {"least_angstrom": 2.74, "mean_angstrom": 3.41, "film_atoms": 10, "film_atoms_near_the_least": 3, "near_means_within_angstrom": 0.35}, "Cu–Ta": {"least_angstrom": 2.46, "mean_angstrom": 2.67, "film_atoms": 10, "film_atoms_near_the_least": 8, "near_means_within_angstrom": 0.35}}, "in_the_top_angstrom_of_a_cell_of_the_bare_face": "1 Ta and 1 N", "area_angstrom2": 51.3, "film_principal_strains": [-0.0146, -0.052], "angle_as_laid_between_film_shortest_in_plane_bond_and_face_shortest_repeat_degrees": 14.0, "k_mesh": [4, 3, 1], "crystals": ["TaN is indexed in P-6m2, with a = 2.930 Å, c = 2.880 Å, as DFT relaxed it. It started from the Crystallography Open Database's entry 1538016, which PET-MAD relaxed first."], "structure_relaxed_by_PET_MAD": {"cell_angstrom": [[-3.9, 5.237, 0.0], [-7.844, -2.618, 0.0], [0.0, 0.0, 27.672]], "elements": ["N", "N", "N", "Ta", "Ta", "Ta", "N", "N", "N", "Ta", "Ta", "Ta", "N", "N", "N", "Ta", "Ta", "Ta", "N", "N", "N", "Ta", "Ta", "Ta", "N", "N", "N", "Ta", "Ta", "Ta", "N", "N", "N", "Ta", "Ta", "Ta", "N", "N", "N", "Ta", "Ta", "Ta", "Cu", "Cu", "Cu", "Cu", "Cu", "Cu", "Cu", "Cu", "Cu", "Cu", "Cu", "Cu", "Cu", "Cu", "Cu", "Cu", "Cu", "Cu", "Cu", "Cu", "Cu", "Cu", "Cu", "Cu", "Cu", "Cu", "Cu", "Cu", "Cu", "Cu", "Cu", "Cu", "Cu", "Cu", "Cu", "Cu", "Cu", "Cu", "Cu", "Cu"], "positions_angstrom": [[-7.677, -1.063, 5.5], [-5.048, 4.174, 5.5], [-6.362, 1.555, 5.5], [-7.881, 0.678, 6.269], [-1.351, 0.678, 6.269], [-6.566, 3.297, 6.269], [-4.537, -1.0, 6.782], [-9.751, 1.618, 6.782], [-3.222, 1.618, 6.782], [-6.456, -1.676, 7.394], [-3.826, 3.561, 7.394], [-5.141, 0.942, 7.394], [-7.142, 1.947, 8.01], [-8.457, -0.671, 8.01], [-5.828, 4.566, 8.01], [-9.082, 1.282, 8.775], [-2.552, 1.282, 8.775], [-7.767, 3.9, 8.775], [-5.805, -0.364, 9.154], [-11.02, 2.255, 9.154], [-4.491, 2.255, 9.154], [-6.438, 1.595, 10.018], [-7.756, -1.024, 10.02], [-5.129, 4.215, 10.029], [-8.367, 2.564, 10.46], [-9.684, -0.058, 10.464], [-3.15, -0.058, 10.479], [-10.332, 1.907, 11.232], [-3.8, 1.901, 11.242], [-5.113, -0.708, 11.244], [-5.754, 2.891, 11.729], [-7.071, 0.275, 11.707], [-0.54, 0.267, 11.729], [-7.725, 2.24, 12.585], [-9.039, -0.382, 12.606], [-2.505, -0.376, 12.67], [-9.636, 3.21, 12.761], [-3.112, 3.192, 12.761], [-4.429, 0.572, 12.789], [-11.378, 2.451, 13.758], [-4.894, 2.452, 13.759], [-6.27, -0.138, 13.747], [-10.802, 1.552, 16.071], [-13.3, 2.189, 15.632], [-14.925, 0.466, 15.153], [-14.095, 4.489, 15.207], [-15.767, 2.772, 15.58], [-9.401, 3.48, 15.849], [-16.349, 5.136, 16.204], [-18.082, 3.497, 16.057], [-11.738, 4.122, 15.793], [-12.489, 6.368, 14.99], [-9.822, 2.431, 18.089], [-12.21, 2.922, 17.95], [-13.772, 1.101, 17.927], [-12.978, 5.353, 17.551], [-14.525, 3.491, 17.696], [-16.09, 1.649, 17.905], [-15.27, 5.798, 18.192], [-16.888, 3.942, 18.152], [-10.658, 4.754, 18.032], [-19.258, 4.537, 17.911], [-8.485, 2.865, 20.116], [-10.834, 3.389, 20.116], [-12.407, 1.556, 20.116], [-11.609, 5.745, 20.116], [-13.182, 3.912, 20.116], [-14.755, 2.08, 20.116], [-13.958, 6.269, 20.116], [-15.531, 4.436, 20.116], [-17.104, 2.603, 20.116], [-17.88, 4.96, 20.116], [-11.099, 1.992, 22.172], [-13.448, 2.516, 22.172], [-15.021, 0.683, 22.172], [-14.224, 4.872, 22.172], [-15.797, 3.04, 22.172], [-9.526, 3.825, 22.172], [-16.572, 5.396, 22.172], [-18.146, 3.563, 22.172], [-11.875, 4.349, 22.172], [-12.65, 6.705, 22.172]]}, "structure_relaxed_by_DFT": {"cell_angstrom": [[-3.9, 5.237, 0.0], [-7.844, -2.618, 0.0], [0.0, 0.0, 27.672]], "elements": ["N", "N", "N", "Ta", "Ta", "Ta", "N", "N", "N", "Ta", "Ta", "Ta", "N", "N", "N", "Ta", "Ta", "Ta", "N", "N", "N", "Ta", "Ta", "Ta", "N", "N", "N", "Ta", "Ta", "Ta", "N", "N", "N", "Ta", "Ta", "Ta", "N", "N", "N", "Ta", "Ta", "Ta", "Cu", "Cu", "Cu", "Cu", "Cu", "Cu", "Cu", "Cu", "Cu", "Cu", "Cu", "Cu", "Cu", "Cu", "Cu", "Cu", "Cu", "Cu", "Cu", "Cu", "Cu", "Cu", "Cu", "Cu", "Cu", "Cu", "Cu", "Cu", "Cu", "Cu", "Cu", "Cu", "Cu", "Cu", "Cu", "Cu", "Cu", "Cu", "Cu", "Cu"], "positions_angstrom": [[-7.677, -1.063, 5.5], [-5.048, 4.174, 5.5], [-6.362, 1.555, 5.5], [-7.881, 0.678, 6.269], [-1.351, 0.678, 6.269], [-6.566, 3.297, 6.269], [-4.537, -1.0, 6.782], [-9.751, 1.618, 6.782], [-3.222, 1.618, 6.782], [-6.456, -1.676, 7.394], [-3.826, 3.561, 7.394], [-5.141, 0.942, 7.394], [-7.142, 1.947, 8.01], [-8.457, -0.671, 8.01], [-5.828, 4.566, 8.01], [-9.082, 1.282, 8.775], [-2.552, 1.282, 8.775], [-7.767, 3.9, 8.775], [-5.805, -0.364, 9.154], [-11.02, 2.255, 9.154], [-4.491, 2.255, 9.154], [-6.438, 1.595, 10.008], [-7.756, -1.026, 10.012], [-5.127, 4.212, 10.02], [-8.366, 2.566, 10.444], [-9.683, -0.06, 10.451], [-3.151, -0.057, 10.463], [-10.327, 1.904, 11.216], [-3.795, 1.9, 11.226], [-5.109, -0.709, 11.227], [-5.753, 2.893, 11.716], [-7.072, 0.275, 11.696], [-0.54, 0.266, 11.722], [-7.722, 2.236, 12.578], [-9.036, -0.383, 12.601], [-2.506, -0.384, 12.653], [-9.646, 3.21, 12.747], [-3.118, 3.187, 12.756], [-4.44, 0.57, 12.78], [-11.369, 2.448, 13.715], [-4.923, 2.438, 13.714], [-6.296, -0.136, 13.704], [-10.783, 1.578, 16.019], [-13.261, 2.214, 15.556], [-14.868, 0.471, 15.206], [-14.052, 4.515, 15.178], [-15.723, 2.779, 15.452], [-9.362, 3.48, 15.773], [-16.302, 5.145, 16.143], [-17.998, 3.478, 16.006], [-11.689, 4.109, 15.755], [-12.414, 6.366, 14.985], [-9.799, 2.447, 18.02], [-12.191, 2.935, 17.893], [-13.751, 1.118, 17.846], [-12.955, 5.369, 17.483], [-14.507, 3.508, 17.611], [-16.075, 1.675, 17.828], [-15.245, 5.812, 18.119], [-16.866, 3.969, 18.085], [-10.639, 4.775, 17.967], [-19.241, 4.567, 17.777], [-8.484, 2.877, 20.025], [-10.832, 3.401, 20.025], [-12.405, 1.568, 20.025], [-11.608, 5.757, 20.025], [-13.181, 3.924, 20.025], [-14.754, 2.092, 20.025], [-13.956, 6.281, 20.025], [-15.53, 4.448, 20.025], [-17.103, 2.615, 20.025], [-17.878, 4.972, 20.025], [-11.098, 2.005, 22.08], [-13.447, 2.528, 22.08], [-15.02, 0.695, 22.08], [-14.222, 4.885, 22.08], [-15.796, 3.052, 22.08], [-9.525, 3.837, 22.08], [-16.571, 5.408, 22.08], [-18.144, 3.575, 22.08], [-11.874, 4.361, 22.08], [-12.649, 6.717, 22.08]]}, "notes_on_the_results": {"known_limit": "The work to part is the strained film's, while the metal's surface energy is the unstrained one. The contact angle, the cap on the work of adhesion and any interface energy therefore mix the two, and may be biased where the strain changes the film's area by over 5%, as it does in this cell. The size of that bias wasn't calculated. "}, "run_times": ["search of a film's placings with PET-MAD (82 atoms): 92 s on 16 vCPUs (AMD EPYC).", "r²SCAN+rVV10 relaxation of a slab, 5 runs (40 to 82 atoms): 21 to 1,232 s each on 16 vCPUs (AMD EPYC, Intel Xeon)."]}